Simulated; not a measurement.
{"material": "amorphous SiO₂/largely crystalline HfO₂ with an oxide layer of 75% Mg and 25% Ge", "family": "dipole layers between amorphous silica and largely crystalline hafnia", "design": {"dopant": "Ge", "codopant": "Mg", "share": 75}, "added_cations_1e14_per_cm2": {"Ge": 1.81, "Mg": 5.44}, "method": "Learned potentials made this structure. NEP89 quenched the two films, and PET-MAD relaxed them, and then, with every mass set to 25 u, melted the middle of the stack at 5000 K, held it at 3200 K for 4.5 ps, cooled it to 1400 K in 9 ps and then to 100 K, and relaxed it. r²SCAN at 500 eV (PAW, Γ point, dipole correction) then relaxed it for up to 12 steps, towards 0.12 eV/Å. Atoms tagged 0 stayed where the potentials put them, and those tagged 2 moved as one body. The undoped stacks' and crystalline oxides' values were calculated beforehand in the DFT code, with the same PAW files. A threshold shift is the vacuum step of a blank, which is the same stack with a layer of HfO₂, less this stack's.", "check_against_measurements": "This method missed its check: for six elements, differences between mean shifts were 0.32 V off, where 0.25 was allowed and predicting no change gives 0.44. That supports a large change's direction, and not its size. The other quantities are unchecked. No measured shift was compared for Ge.", "limits": "There is no silicon channel, gate metal or fixed charge, and the layer was put at the interface by hand. The potentials have no explicit long-range electrostatics. PET-MAD's energies favour large dipoles more than r²SCAN's do, so it probably exaggerates differences between layers. The slab's free faces can set its gap. The melt's height is fixed by an assumed volume for each oxide, which the added thickness mostly repeats.", "note": "This is one small glass. Its step scatters from glass to glass by 0.6 to 1.2 V, depending on the layer, so only the mean of many is a prediction. A state's shares are as the DFT code divides it among the atoms, and another division would give other shares.", "zero_of_the_shifts": "The blank only adds HfO₂ to HfO₂, which should shift nothing, yet its vacuum step lies 0.26 ± 0.05 V from that of the stack with no layer, for an unknown cause. So the zero of these shifts is unsure by about that much, and those from the blank were mostly more negative than the measured ones.", "threshold_shift_of_all_cells_V": {"mean": -0.305, "standard_error": 0.086, "cells": 127, "mean_from_the_stack_with_no_layer": -0.042}, "r2SCAN": {"vacuum_step_hafnia_less_silica_eV": -2.637, "slab_gap_eV": 2.703, "highest_filled_state_shares": {"Si": 0.04, "O": 0.95, "Hf": 0.0, "Mg": 0.01, "Ge": 0.0}, "lowest_empty_state_shares": {"Si": 0.0, "O": 0.42, "Hf": 0.51, "Mg": 0.02, "Ge": 0.05}, "threshold_shift_V": 0.805, "largest_force_left_eV_per_angstrom": 0.061, "dopants": {"Ge": {"effective_coordination_number": 4.29, "oxygen_bond_angstrom": 1.807, "share_of_its_oxygens_on_Si": 0.12, "share_of_its_oxygens_on_Hf": 0.88}, "Mg": {"effective_coordination_number": 4.22, "oxygen_bond_angstrom": 2.004, "share_of_its_oxygens_on_Si": 0.67, "share_of_its_oxygens_on_Hf": 0.58}}, "Si_O_Si_bridges": 38, "oxygens_on_one_Si": 20, "O_O_bonds": 0}, "structure_from_the_learned_potentials": {"cell_angstrom": [10.5, 10.5, 28.0], "elements": "Si O O O O Si O Si O O O O O O O O Si O O O O Si Si O Si Si Si Si O O O O O O O O O Si O O O Si Si O O O Si O Si Si Si Si O O Si O O O O O O O Si Si O O Si Si O Si O O Hf O O O Hf O O Hf O Hf Hf Hf O O O Hf Hf Hf O O O O O O O O O O O Hf O Hf Hf O O O Hf Hf O Hf O Hf O O O O O Hf Hf O O O O O Hf O O O O Hf Hf O Hf O O O O O O O Hf Hf O O Mg Mg O O Mg O O Ge Mg Ge O Mg Mg O O O", "tags": "111110011001101000000000011101110111111111001001100110110110101100000001212111111121211212121212122122221121111111212222212221112212211122221222111111111111111111", "positions_angstrom": [[1.792, 8.833, 12.268], [5.829, 4.765, 11.835], [9.054, 6.5, 15.325], [2.514, 8.062, 11.011], [4.38, 10.428, 10.562], [8.188, 0.898, 6.793], [1.486, 5.811, 5.144], [8.115, 7.586, 14.64], [4.635, 3.685, 14.191], [5.612, 6.841, 7.141], [10.018, 4.666, 8.404], [9.905, 6.447, 11.319], [2.294, 10.331, 12.585], [2.063, 1.444, 7.764], [5.983, 9.857, 13.815], [3.98, 1.221, 5.816], [5.26, 0.381, 6.386], [0.76, 6.857, 7.46], [5.217, 0.581, 7.987], [10.128, 4.132, 5.897], [8.543, 2.496, 7.12], [6.962, 6.324, 7.939], [1.515, 7.2, 6.053], [6.756, 0.891, 5.981], [4.861, 9.972, 9.095], [2.568, 6.484, 10.759], [9.918, 2.513, 10.742], [9.602, 1.318, 13.399], [9.312, 0.175, 5.819], [7.991, 8.987, 15.523], [8.396, 2.877, 11.001], [4.022, 5.848, 10.586], [3.102, 7.544, 6.267], [0.198, 8.801, 12.131], [5.948, 7.412, 11.439], [8.445, 7.876, 13.061], [6.346, 9.462, 9.703], [0.309, 5.186, 11.908], [1.714, 0.072, 9.925], [10.346, 1.743, 9.335], [6.429, 5.689, 9.352], [6.763, 0.797, 13.828], [1.259, 4.335, 5.858], [4.125, 8.691, 8.402], [1.633, 5.956, 9.598], [7.865, 5.227, 7.074], [2.407, 1.551, 6.134], [8.721, 8.81, 10.48], [4.456, 2.285, 13.417], [0.943, 5.465, 8.281], [9.067, 4.085, 7.153], [7.828, 9.124, 9.135], [5.987, 1.884, 12.847], [0.387, 9.993, 7.683], [9.393, 7.954, 11.722], [10.354, 4.92, 13.399], [1.448, 0.438, 5.438], [0.32, 3.893, 10.937], [4.078, 6.114, 13.966], [7.754, 7.709, 8.372], [10.434, 1.574, 12.029], [8.077, 10.421, 8.138], [5.691, 5.999, 10.796], [3.103, 7.215, 14.672], [0.643, 8.482, 5.501], [5.111, 9.277, 6.062], [0.287, 9.986, 6.06], [4.492, 8.036, 6.945], [2.027, 2.975, 5.4], [0.948, 0.635, 8.685], [1.867, 4.512, 7.361], [6.816, 1.477, 15.287], [8.397, 9.587, 21.317], [8.602, 0.709, 17.277], [4.516, 9.58, 22.804], [7.389, 4.509, 14.241], [9.918, 0.951, 18.759], [8.177, 0.568, 13.094], [2.088, 9.633, 15.569], [5.853, 9.061, 15.792], [0.433, 2.788, 18.697], [1.84, 2.563, 17.212], [0.562, 0.826, 22.414], [1.876, 9.635, 17.488], [7.282, 0.838, 21.034], [8.504, 6.265, 19.112], [0.285, 4.553, 16.684], [5.814, 0.833, 22.428], [5.693, 5.237, 14.965], [3.154, 6.071, 21.323], [3.561, 9.481, 19.112], [1.707, 9.573, 22.842], [6.531, 7.166, 14.925], [4.516, 6.075, 22.805], [3.88, 6.084, 19.277], [1.709, 6.071, 22.842], [2.269, 7.957, 13.532], [6.962, 6.087, 22.856], [1.711, 2.572, 22.841], [1.744, 2.461, 15.299], [4.566, 4.331, 20.84], [0.564, 7.824, 22.419], [4.562, 0.828, 20.842], [0.563, 4.324, 22.418], [2.025, 0.66, 14.458], [5.749, 10.494, 17.288], [4.519, 2.583, 22.797], [0.039, 8.614, 16.982], [7.309, 2.143, 17.093], [9.596, 4.37, 18.504], [3.358, 2.614, 19.153], [4.582, 0.878, 18.635], [5.771, 2.543, 18.363], [9.332, 4.5, 15.014], [9.809, 0.838, 20.83], [3.093, 0.91, 17.35], [9.814, 7.832, 20.835], [4.566, 7.823, 20.845], [9.766, 9.587, 22.788], [5.813, 4.333, 22.43], [8.4, 6.087, 21.323], [5.596, 7.869, 17.889], [7.284, 7.835, 21.037], [6.962, 2.585, 22.85], [6.959, 9.585, 22.847], [8.475, 9.239, 19.174], [4.488, 4.265, 18.552], [0.54, 6.087, 18.573], [2.035, 0.824, 21.026], [9.768, 6.082, 22.796], [8.497, 2.576, 19.175], [8.398, 2.588, 21.319], [3.152, 9.574, 21.325], [0.651, 9.683, 19.215], [10.091, 7.976, 18.772], [1.976, 6.41, 15.544], [9.811, 4.335, 20.834], [2.04, 7.822, 21.033], [7.284, 4.34, 21.039], [2.036, 4.323, 21.028], [0.624, 0.792, 17.145], [9.77, 2.583, 22.79], [5.815, 7.831, 22.432], [3.152, 2.575, 21.32], [2.746, 4.479, 17.478], [3.995, 1.099, 14.364], [7.224, 3.546, 12.356], [2.849, 1.001, 11.106], [5.446, 4.846, 16.897], [8.364, 3.851, 16.919], [5.662, 9.243, 11.695], [2.513, 7.606, 17.779], [4.137, 8.162, 15.516], [4.054, 7.748, 18.695], [9.622, 10.051, 15.957], [1.607, 5.845, 17.136], [10.448, 0.301, 14.33], [7.154, 7.771, 18.978], [3.808, 4.669, 12.499], [9.268, 2.616, 14.277], [3.471, 2.61, 12.173], [1.934, 5.622, 12.025]]}, "structure_after_r2SCAN": {"cell_angstrom": [10.5, 10.5, 28.0], "elements": "Si O O O O Si O Si O O O O O O O O Si O O O O Si Si O Si Si Si Si O O O O O O O O O Si O O O Si Si O O O Si O Si Si Si Si O O Si O O O O O O O Si Si O O Si Si O Si O O Hf O O O Hf O O Hf O Hf Hf Hf O O O Hf Hf Hf O O O O O O O O O O O Hf O Hf Hf O O O Hf Hf O Hf O Hf O O O O O Hf Hf O O O O O Hf O O O O Hf Hf O Hf O O O O O O O Hf Hf O O Mg Mg O O Mg O O Ge Mg Ge O Mg Mg O O O", "tags": "111110011001101000000000011101110111111111001001100110110110101100000001212111111121211212121212122122221121111111212222212221112212211122221222111111111111111111", "positions_angstrom": [[1.901, 8.731, 12.151], [5.889, 4.686, 11.818], [9.127, 6.318, 15.275], [2.638, 7.995, 10.893], [4.385, 10.409, 10.559], [8.188, 0.898, 6.793], [1.486, 5.811, 5.144], [8.227, 7.401, 14.535], [4.753, 3.512, 14.145], [5.612, 6.841, 7.141], [10.018, 4.666, 8.404], [9.975, 6.358, 11.187], [2.376, 10.229, 12.496], [2.063, 1.444, 7.764], [6.099, 9.71, 13.645], [3.98, 1.221, 5.816], [5.26, 0.381, 6.386], [0.76, 6.857, 7.46], [5.217, 0.581, 7.987], [10.128, 4.132, 5.897], [8.543, 2.496, 7.12], [6.962, 6.324, 7.939], [1.515, 7.2, 6.053], [6.756, 0.891, 5.981], [4.861, 9.972, 9.095], [2.659, 6.406, 10.706], [9.987, 2.478, 10.676], [9.712, 1.186, 13.265], [9.312, 0.175, 5.819], [8.12, 8.816, 15.39], [8.48, 2.84, 10.962], [4.092, 5.732, 10.542], [3.102, 7.544, 6.267], [0.308, 8.664, 12.047], [5.98, 7.337, 11.428], [8.569, 7.703, 12.975], [6.355, 9.442, 9.698], [0.383, 5.121, 11.804], [1.689, 0.04, 9.922], [10.34, 1.733, 9.26], [6.478, 5.642, 9.341], [6.884, 0.648, 13.655], [1.259, 4.335, 5.858], [4.125, 8.691, 8.402], [1.699, 5.909, 9.569], [7.865, 5.227, 7.074], [2.407, 1.551, 6.134], [8.768, 8.773, 10.451], [4.562, 2.138, 13.338], [0.943, 5.465, 8.281], [9.067, 4.085, 7.153], [7.842, 9.121, 9.126], [6.084, 1.76, 12.732], [0.387, 9.993, 7.683], [9.478, 7.863, 11.621], [10.407, 4.817, 13.282], [1.448, 0.438, 5.438], [0.432, 3.823, 10.846], [4.193, 5.962, 13.875], [7.754, 7.709, 8.372], [10.544, 1.508, 11.919], [8.077, 10.421, 8.138], [5.747, 5.924, 10.782], [3.221, 7.082, 14.544], [0.643, 8.482, 5.501], [5.111, 9.277, 6.062], [0.287, 9.986, 6.06], [4.492, 8.036, 6.945], [2.027, 2.975, 5.4], [0.948, 0.635, 8.685], [1.867, 4.512, 7.361], [6.953, 1.264, 15.139], [8.541, 9.315, 21.134], [8.78, 0.464, 17.09], [4.66, 9.308, 22.62], [7.496, 4.356, 14.137], [10.066, 0.696, 18.576], [8.298, 0.43, 12.928], [2.137, 9.414, 15.383], [5.994, 8.916, 15.61], [0.56, 2.55, 18.531], [2.0, 2.324, 17.095], [0.706, 0.554, 22.231], [2.046, 9.384, 17.302], [7.426, 0.566, 20.85], [8.633, 5.976, 18.948], [0.406, 4.355, 16.527], [5.958, 0.561, 22.244], [5.809, 5.08, 14.849], [3.298, 5.799, 21.14], [3.728, 9.232, 18.928], [1.851, 9.301, 22.658], [6.633, 7.016, 14.798], [4.66, 5.803, 22.621], [4.054, 5.835, 19.109], [1.853, 5.798, 22.658], [2.44, 7.834, 13.38], [7.106, 5.815, 22.672], [1.855, 2.3, 22.657], [1.881, 2.308, 15.188], [4.71, 4.059, 20.656], [0.708, 7.552, 22.235], [4.706, 0.556, 20.659], [0.707, 4.051, 22.234], [2.143, 0.505, 14.356], [5.966, 10.31, 17.166], [4.663, 2.31, 22.613], [0.187, 8.381, 16.814], [7.449, 1.869, 16.958], [9.727, 4.13, 18.326], [3.476, 2.361, 18.968], [4.726, 0.643, 18.462], [5.894, 2.314, 18.204], [9.428, 4.324, 14.894], [9.953, 0.566, 20.647], [3.267, 0.657, 17.147], [9.958, 7.56, 20.651], [4.71, 7.551, 20.662], [9.91, 9.315, 22.605], [5.957, 4.061, 22.246], [8.544, 5.814, 21.139], [5.749, 7.66, 17.712], [7.428, 7.563, 20.854], [7.106, 2.312, 22.666], [7.103, 9.312, 22.663], [8.626, 8.973, 18.998], [4.631, 4.026, 18.376], [0.692, 5.846, 18.426], [2.18, 0.551, 20.843], [9.912, 5.809, 22.612], [8.627, 2.29, 19.008], [8.542, 2.315, 21.135], [3.296, 9.302, 21.141], [0.828, 9.418, 19.043], [10.263, 7.736, 18.593], [2.078, 6.258, 15.383], [9.955, 4.063, 20.65], [2.184, 7.55, 20.85], [7.428, 4.068, 20.855], [2.18, 4.051, 20.844], [0.802, 0.553, 16.998], [9.914, 2.311, 22.607], [5.959, 7.558, 22.248], [3.296, 2.303, 21.136], [2.886, 4.262, 17.31], [4.124, 0.913, 14.251], [7.285, 3.46, 12.272], [2.855, 0.975, 11.05], [5.605, 4.683, 16.784], [8.492, 3.593, 16.78], [5.648, 9.165, 11.635], [2.659, 7.348, 17.632], [4.248, 8.035, 15.406], [4.216, 7.497, 18.514], [9.798, 9.82, 15.775], [1.743, 5.621, 16.959], [10.567, 0.165, 14.181], [7.324, 7.493, 18.764], [3.867, 4.54, 12.427], [9.372, 2.452, 14.18], [3.542, 2.512, 12.137], [2.001, 5.559, 11.969]]}, "run_times": ["melt and quench of 2 cells with the learned potential PET-MAD, 64 runs (162 atoms): 1,965 to 5,062 s each on 4 vCPUs (AMD EPYC, Intel Xeon).", "r²SCAN relaxation, 128 runs (162 atoms): 95 to 1,274 s each on 16 vCPUs (AMD EPYC, Intel Xeon).", "HSE06 single point, 3 runs (162 atoms): 422 to 584 s each on 16 vCPUs (AMD EPYC)."]}